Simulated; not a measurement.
{"material": "amorphous SiO₂/largely crystalline HfO₂ with an oxide layer of 75% Sc and 25% Bi", "family": "dipole layers between amorphous silica and largely crystalline hafnia", "design": {"dopant": "Bi", "codopant": "Sc", "share": 75}, "added_cations_1e14_per_cm2": {"Bi": 1.81, "Sc": 5.44}, "method": "Learned potentials made this structure. NEP89 quenched the two films, and PET-MAD relaxed them, and then, with every mass set to 25 u, melted the middle of the stack at 5000 K, held it at 3200 K for 4.5 ps, cooled it to 1400 K in 9 ps and then to 100 K, and relaxed it. r²SCAN at 500 eV (PAW, Γ point, dipole correction) then relaxed it for up to 12 steps, towards 0.12 eV/Å. Atoms tagged 0 stayed where the potentials put them, and those tagged 2 moved as one body. The undoped stacks' and crystalline oxides' values were calculated beforehand in the DFT code, with the same PAW files. A threshold shift is the vacuum step of a blank, which is the same stack with a layer of HfO₂, less this stack's.", "check_against_measurements": "This method missed its check: for six elements, differences between mean shifts were 0.32 V off, where 0.25 was allowed and predicting no change gives 0.44. That supports a large change's direction, and not its size. The other quantities are unchecked. No measured shift was compared for Bi. Measured with Sc alone, in other stacks: −0.05 V for a whole film of its oxide, with fixed charge taken out (Adachi et al., ECS Transactions 11(4), 157, 2007).", "limits": "There is no silicon channel, gate metal or fixed charge, and the layer was put at the interface by hand. The potentials have no explicit long-range electrostatics. PET-MAD's energies favour large dipoles more than r²SCAN's do, so it probably exaggerates differences between layers. The slab's free faces can set its gap. The melt's height is fixed by an assumed volume for each oxide, which the added thickness mostly repeats.", "note": "This is one small glass. Its step scatters from glass to glass by 0.6 to 1.2 V, depending on the layer, so only the mean of many is a prediction. A state's shares are as the DFT code divides it among the atoms, and another division would give other shares.", "zero_of_the_shifts": "The blank only adds HfO₂ to HfO₂, which should shift nothing, yet its vacuum step lies 0.26 ± 0.05 V from that of the stack with no layer, for an unknown cause. So the zero of these shifts is unsure by about that much, and those from the blank were mostly more negative than the measured ones.", "threshold_shift_of_all_cells_V": {"mean": -0.292, "standard_error": 0.066, "cells": 126, "mean_from_the_stack_with_no_layer": -0.022}, "r2SCAN": {"vacuum_step_hafnia_less_silica_eV": -0.515, "slab_gap_eV": 3.414, "highest_filled_state_shares": {"O": 0.95, "Si": 0.0, "Hf": 0.05, "Bi": 0.0, "Sc": 0.0}, "lowest_empty_state_shares": {"O": 0.45, "Si": 0.0, "Hf": 0.1, "Bi": 0.41, "Sc": 0.03}, "threshold_shift_V": -1.391, "largest_force_left_eV_per_angstrom": 1.729, "dopants": {"Bi": {"effective_coordination_number": 3.85, "oxygen_bond_angstrom": 2.209, "share_of_its_oxygens_on_Si": 0.56, "share_of_its_oxygens_on_Hf": 0.22}, "Sc": {"effective_coordination_number": 5.24, "oxygen_bond_angstrom": 2.09, "share_of_its_oxygens_on_Si": 0.42, "share_of_its_oxygens_on_Hf": 0.54}}, "Si_O_Si_bridges": 42, "oxygens_on_one_Si": 12, "O_O_bonds": 0}, "structure_from_the_learned_potentials": {"cell_angstrom": [10.5, 10.5, 29.0], "elements": "O O O O O Si O Si O O O O Si O Si O Si O Si O O O O Si O Si Si Si O Si O O O Si O Si Si O Si Si O O Si O O Si O Si O O O O O O O Si Si O O O O Si O O O O O O Si O O Si O Hf O O O O Hf Hf O O Hf O O Hf O O Hf O Hf O O O O O Hf O Hf O O O O O O O Hf O O O Hf Hf Hf O O Hf O Hf Hf O O O Hf Hf Hf O O O O O O Hf Hf Hf O O Hf O O O O O O Hf O O Bi Sc O O O O O Sc Sc Sc O Sc O O Bi O Sc O", "tags": "00010111010101100110000000010110111000000010110111001100010111111011110112222121121122112121222212112222122121122112121222111122211211121111121211111111111111111111", "positions_angstrom": [[1.98, 3.914, 7.932], [7.871, 2.614, 8.05], [5.545, 5.747, 6.554], [5.102, 7.97, 10.327], [4.013, 0.08, 5.974], [2.339, 0.31, 11.91], [3.608, 5.796, 9.78], [0.73, 4.814, 11.8], [9.98, 6.447, 5.172], [9.264, 0.783, 12.824], [4.756, 4.007, 8.321], [4.43, 3.627, 11.104], [0.583, 4.335, 8.661], [7.059, 9.569, 9.978], [3.572, 7.342, 10.216], [0.914, 9.46, 8.911], [7.845, 2.907, 6.435], [2.07, 3.989, 12.204], [2.488, 9.811, 9.158], [8.814, 4.104, 5.914], [8.344, 1.584, 5.599], [6.611, 7.559, 8.231], [1.002, 4.284, 5.518], [5.262, 9.753, 6.59], [1.362, 9.98, 6.398], [8.335, 0.04, 6.122], [10.143, 5.045, 6.012], [9.816, 0.41, 11.369], [5.351, 8.254, 5.966], [6.806, 6.124, 11.364], [9.466, 9.293, 11.207], [2.798, 0.661, 8.225], [10.01, 3.817, 12.3], [7.908, 8.822, 11.176], [7.372, 7.78, 17.896], [9.176, 7.733, 5.81], [5.084, 4.227, 6.752], [10.095, 8.07, 7.107], [2.203, 3.553, 6.344], [0.196, 9.522, 7.463], [6.27, 3.27, 6.184], [4.989, 9.603, 8.177], [7.027, 8.942, 16.734], [9.394, 0.018, 7.377], [9.083, 1.04, 10.068], [4.723, 4.62, 9.818], [2.123, 1.965, 6.039], [3.436, 3.185, 12.352], [7.326, 9.03, 12.667], [6.165, 5.287, 10.14], [6.756, 10.362, 6.461], [8.835, 9.25, 5.193], [3.05, 7.495, 11.737], [7.783, 7.255, 10.798], [10.26, 2.956, 8.834], [2.582, 0.539, 6.626], [6.294, 7.138, 6.684], [2.95, 8.224, 9.017], [7.734, 7.048, 6.003], [10.421, 8.654, 14.25], [8.163, 3.353, 10.513], [8.41, 3.661, 12.086], [7.767, 5.179, 12.275], [0.708, 6.171, 12.642], [3.094, 10.222, 10.587], [10.331, 5.324, 7.615], [5.662, 6.364, 12.531], [0.718, 4.984, 10.155], [8.824, 2.456, 9.349], [8.36, 9.133, 15.822], [3.7, 4.014, 5.936], [5.961, 8.717, 9.157], [3.848, 10.182, 17.77], [1.814, 7.342, 22.3], [5.311, 0.659, 23.828], [0.063, 0.973, 22.002], [5.31, 3.466, 23.766], [2.276, 1.641, 15.863], [8.814, 2.092, 22.295], [1.79, 0.58, 17.619], [1.867, 10.068, 19.443], [1.811, 0.66, 23.823], [3.603, 3.618, 19.748], [2.358, 9.692, 13.039], [5.315, 8.72, 23.774], [5.314, 7.343, 22.305], [8.613, 7.544, 20.184], [1.837, 7.567, 20.104], [3.564, 10.008, 23.4], [10.44, 5.016, 17.95], [0.065, 10.01, 23.398], [10.344, 10.228, 17.664], [3.563, 0.974, 22.008], [8.814, 5.907, 23.825], [5.308, 5.906, 23.828], [7.067, 8.751, 21.823], [1.674, 6.506, 18.36], [0.063, 6.226, 22.006], [5.259, 1.088, 18.418], [5.316, 10.152, 19.851], [1.812, 5.906, 23.821], [3.563, 6.226, 22.005], [1.81, 3.467, 23.761], [7.062, 6.227, 22.013], [8.686, 2.068, 16.427], [3.556, 3.496, 21.811], [0.06, 4.756, 23.39], [5.33, 7.688, 20.175], [0.063, 8.747, 21.82], [2.562, 4.538, 16.516], [0.203, 3.548, 19.663], [3.559, 4.756, 23.392], [5.312, 2.092, 22.299], [8.983, 2.348, 20.038], [0.325, 2.146, 18.185], [7.064, 10.009, 23.404], [5.229, 2.249, 20.174], [1.812, 2.091, 22.292], [7.022, 3.818, 19.745], [1.816, 8.718, 23.769], [8.812, 3.468, 23.764], [0.058, 3.497, 21.807], [7.154, 3.243, 16.537], [3.64, 8.861, 19.646], [8.976, 1.168, 18.276], [10.389, 7.606, 18.262], [7.061, 3.5, 21.813], [7.063, 0.977, 22.014], [8.815, 8.719, 23.777], [2.0, 4.877, 19.456], [7.023, 2.255, 18.424], [7.061, 4.757, 23.397], [7.012, 8.923, 19.727], [3.633, 2.931, 15.946], [8.843, 4.897, 20.044], [8.818, 0.66, 23.825], [8.771, 6.256, 18.611], [1.835, 2.466, 20.266], [3.562, 2.363, 18.095], [7.54, 4.754, 17.873], [7.425, 2.923, 13.11], [3.572, 8.75, 21.818], [1.835, 9.448, 16.349], [8.814, 7.346, 22.305], [3.192, 1.602, 12.36], [6.892, 10.237, 17.769], [4.669, 8.314, 13.024], [3.668, 8.579, 16.327], [0.893, 0.736, 11.322], [4.152, 3.506, 13.809], [3.383, 7.518, 18.006], [6.507, 4.624, 15.291], [5.676, 8.713, 15.899], [8.785, 9.697, 13.874], [6.085, 4.376, 13.516], [0.03, 8.63, 16.295], [8.72, 10.133, 19.706], [0.032, 9.112, 19.724], [5.266, 4.714, 19.548], [1.03, 6.751, 16.147], [0.597, 4.731, 15.884], [3.359, 7.602, 14.512], [1.569, 7.807, 13.429], [5.455, 2.128, 16.372]]}, "structure_after_r2SCAN": {"cell_angstrom": [10.5, 10.5, 29.0], "elements": "O O O O O Si O Si O O O O Si O Si O Si O Si O O O O Si O Si Si Si O Si O O O Si O Si Si O Si Si O O Si O O Si O Si O O O O O O O Si Si O O O O Si O O O O O O Si O O Si O Hf O O O O Hf Hf O O Hf O O Hf O O Hf O Hf O O O O O Hf O Hf O O O O O O O Hf O O O Hf Hf Hf O O Hf O Hf Hf O O O Hf Hf Hf O O O O O O Hf Hf Hf O O Hf O O O O O O Hf O O Bi Sc O O O O O Sc Sc Sc O Sc O O Bi O Sc O", "tags": "00010111010101100110000000010110111000000010110111001100010111111011110112222121121122112121222212112222122121122112121222111122211211121111121211111111111111111111", "positions_angstrom": [[1.98, 3.914, 7.932], [7.871, 2.614, 8.05], [5.545, 5.747, 6.554], [5.051, 7.951, 10.283], [4.013, 0.08, 5.974], [2.424, 0.242, 11.89], [3.613, 5.793, 9.713], [0.711, 4.756, 11.732], [9.98, 6.447, 5.172], [9.068, 1.265, 12.485], [4.756, 4.007, 8.321], [4.514, 3.646, 10.995], [0.583, 4.335, 8.661], [7.047, 9.509, 10.061], [3.515, 7.346, 10.104], [0.914, 9.46, 8.911], [7.845, 2.907, 6.435], [2.017, 3.831, 11.939], [2.496, 9.771, 9.095], [8.814, 4.104, 5.914], [8.344, 1.584, 5.599], [6.611, 7.559, 8.231], [1.002, 4.284, 5.518], [5.262, 9.753, 6.59], [1.362, 9.98, 6.398], [8.335, 0.04, 6.122], [10.143, 5.045, 6.012], [9.832, 0.469, 11.271], [5.351, 8.254, 5.966], [6.872, 6.028, 11.397], [9.459, 9.381, 11.281], [2.798, 0.661, 8.225], [10.014, 3.804, 12.331], [7.902, 8.91, 11.353], [7.33, 7.255, 17.33], [9.176, 7.733, 5.81], [5.084, 4.227, 6.752], [10.095, 8.07, 7.107], [2.203, 3.553, 6.344], [0.196, 9.522, 7.463], [6.27, 3.27, 6.184], [4.989, 9.603, 8.177], [7.031, 8.468, 16.226], [9.394, 0.018, 7.377], [9.255, 0.915, 9.844], [4.785, 4.684, 9.767], [2.123, 1.965, 6.039], [3.43, 3.142, 12.107], [7.358, 9.399, 12.79], [6.228, 5.377, 10.05], [6.756, 10.362, 6.461], [8.835, 9.25, 5.193], [2.917, 7.523, 11.572], [7.826, 7.29, 11.13], [10.26, 2.956, 8.834], [2.582, 0.539, 6.626], [6.294, 7.138, 6.684], [2.954, 8.198, 8.846], [7.734, 7.048, 6.003], [10.445, 9.059, 13.887], [8.133, 3.02, 10.655], [8.459, 3.331, 12.246], [7.647, 4.857, 12.217], [0.759, 6.058, 12.622], [3.071, 10.101, 10.54], [10.331, 5.324, 7.615], [5.692, 6.297, 12.52], [0.648, 5.032, 10.12], [8.834, 2.371, 9.336], [8.44, 8.673, 15.49], [3.7, 4.014, 5.936], [5.963, 8.712, 9.169], [3.884, 9.977, 17.259], [1.914, 7.035, 21.691], [5.411, 0.352, 23.219], [0.163, 0.665, 21.393], [5.41, 3.159, 23.157], [2.373, 1.629, 15.469], [8.914, 1.785, 21.686], [1.866, 0.381, 17.032], [1.938, 9.792, 18.9], [1.911, 0.352, 23.214], [3.781, 3.433, 19.196], [2.647, 9.69, 13.068], [5.415, 8.412, 23.165], [5.414, 7.036, 21.696], [8.71, 7.205, 19.547], [1.926, 7.258, 19.536], [3.664, 9.7, 22.79], [10.627, 4.75, 17.315], [0.165, 9.702, 22.789], [10.469, 9.927, 17.186], [3.663, 0.666, 21.399], [8.914, 5.599, 23.216], [5.408, 5.598, 23.219], [7.167, 8.444, 21.214], [1.803, 6.16, 17.805], [0.163, 5.918, 21.397], [5.373, 0.751, 17.876], [5.365, 9.857, 19.354], [1.912, 5.598, 23.212], [3.663, 5.919, 21.396], [1.91, 3.159, 23.152], [7.162, 5.92, 21.404], [8.473, 0.974, 15.558], [3.656, 3.188, 21.202], [0.16, 4.448, 22.781], [5.397, 7.363, 19.578], [0.163, 8.439, 21.211], [2.687, 4.541, 16.189], [0.309, 3.216, 19.031], [3.659, 4.449, 22.783], [5.412, 1.784, 21.69], [9.037, 2.033, 19.437], [0.258, 1.888, 17.493], [7.164, 9.702, 22.795], [5.427, 1.995, 19.583], [1.912, 1.784, 21.683], [7.188, 3.417, 19.069], [1.916, 8.41, 23.16], [8.912, 3.16, 23.155], [0.158, 3.19, 21.198], [7.244, 2.63, 15.715], [3.679, 8.624, 19.11], [9.004, 0.744, 17.705], [10.509, 7.258, 17.682], [7.161, 3.193, 21.204], [7.163, 0.67, 21.405], [8.915, 8.411, 23.168], [2.092, 4.596, 18.984], [7.171, 1.85, 17.702], [7.161, 4.449, 22.788], [7.051, 8.504, 19.145], [3.902, 2.877, 15.635], [8.903, 4.578, 19.371], [8.918, 0.353, 23.216], [8.871, 5.888, 17.922], [1.932, 2.145, 19.6], [3.805, 2.203, 17.596], [7.89, 4.187, 16.993], [7.563, 3.034, 13.624], [3.672, 8.442, 21.209], [1.91, 9.252, 15.824], [8.914, 7.038, 21.696], [3.321, 1.562, 12.11], [6.836, 9.72, 17.296], [4.685, 8.337, 12.859], [3.722, 8.386, 15.894], [0.923, 0.656, 11.486], [4.071, 3.518, 13.547], [3.467, 7.272, 17.487], [5.639, 4.087, 15.388], [5.715, 8.34, 15.317], [8.8, 10.269, 14.011], [5.895, 4.463, 13.526], [0.048, 8.405, 15.834], [8.777, 9.808, 19.094], [0.138, 8.781, 19.139], [5.489, 4.416, 18.844], [1.002, 6.61, 15.346], [0.838, 4.537, 15.243], [3.387, 7.37, 14.182], [1.554, 7.79, 13.305], [5.511, 1.555, 15.796]]}, "run_times": ["melt and quench of 2 cells with the learned potential PET-MAD, 64 runs (164 atoms): 3,296 to 5,388 s each on 4 vCPUs (AMD EPYC).", "r²SCAN relaxation, 126 runs (164 atoms): 92 to 1,962 s each on 16 vCPUs (AMD EPYC, Intel Xeon).", "HSE06 single point, 4 runs (164 atoms): 405 to 858 s each on 16 vCPUs (AMD EPYC, Intel Xeon)."]}